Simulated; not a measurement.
{"formula": "KAsSe2", "space_group": "Cc", "property": "relaxed structure and ground state", "method": {"name": "HSEsol", "program": "dft", "in_general": "The crystal is relaxed with density functional theory in a plane-wave PAW code, using HSEsol, a hybrid of PBEsol with a quarter of exact exchange at short range, with spin. DFT starts from a learned potential's guess (PET-MAD or PET-OMat) where that lies near the starting structure, and from the starting structure too where the guess goes far. A few collinear magnetic orders are tried wherever a moment survives, and the relaxation keeps the starting symmetry unless such an order lowers it. All this is at 0 K, for perfectly ordered crystals, without zero-point energy, spin–orbit coupling, a Hubbard U or long-range dispersion forces. Here r²SCAN relaxes each crystal first and searches its magnetic orders. HSEsol then relaxes it again on a coarser k-mesh, and its energy is corrected to the usual mesh by the change that r²SCAN shows between the two. In HSE06, where we tested it, that leaves an error of about 2 meV per atom in an insulator, and up to 20 in a metal. Where both functionals give a crystal no moments and a gap of over 0.15 eV, and r²SCAN shows that the coarser mesh displaces its structure, that is corrected in the same way.", "caveats": ["HSEsol keeps HSE06's screening length, which HSE06's authors chose partly by its agreement with 13 solids' measured band gaps, and this crystal may have been among them.", "It is sometimes given in P1, a subgroup of this structure's Cc."]}, "structure": {"cell": {"a": 7.737, "b": 10.727, "c": 12.539, "beta": 107.18}, "sites": [["K", "4a", 0, 0.0105, 0], ["K", "4a", 0.0638, 0.2722, 0.7639], ["As", "4a", 0.0147, 0.4267, 0.4484], ["As", "4a", 0.0751, 0.3516, 0.1815], ["Se", "4a", 0.3071, 0.4947, 0.2109], ["Se", "4a", 0.3406, 0.2175, 0.0053], ["Se", "4a", 0.3526, 0.0429, 0.7516], ["Se", "4a", 0.3956, 0.1236, 0.4877]], "relaxed_in": "HSEsol", "starting_structure": "a calculated one from the Materials Project", "before_relaxation": {"space_group": "Cc", "cell": {"a": 7.836, "b": 10.796, "c": 12.763, "beta": 107.81}, "sites": [["K", "4a", 0, 0.014, 0], ["K", "4a", 0.0596, 0.2744, 0.7615], ["As", "4a", 0.0119, 0.4261, 0.4442], ["As", "4a", 0.0746, 0.3511, 0.1783], ["Se", "4a", 0.3071, 0.4932, 0.2112], ["Se", "4a", 0.3431, 0.2189, 0.0012], ["Se", "4a", 0.3488, 0.0459, 0.7471], ["Se", "4a", 0.3921, 0.1241, 0.4842]]}}, "values": {"volume_Å3_per_atom": 31.07, "density_g_per_cm3": 3.63, "formation_energy_eV_per_atom": -0.673, "band_gap_eV": 2.33, "least_direct_gap_eV": 2.41, "magnetic_order": "none"}, "measured": ["Measured at an unlisted temperature: a = 7.750 Å, b = 10.576 Å, c = 12.627 Å and β = 107.87° (Sheldrick and Häusler, Zeitschrift für anorganische und allgemeine Chemie 561, 139, 1988; COD 1540955). The relaxed volume is 0.9% larger. In the measured cell, the relaxed fractional coordinates put every atom within 0.10 Å of its measured place."], "notes_on_the_results": {"notes": ["Relaxed KAsSe₂: space group Cc, 16 atoms in the primitive cell, 31.07 Å³ per atom, 3.63 g/cm³", "Neighbours: K1 has 7 Se (6 at 3.38 to 3.56 and 1 at 4.00 Å) and 1 As at 3.68 Å [2 more As at 4.26 to 4.27 Å]. K2 has 7 Se at 3.19 to 3.60 Å and 1 As at 3.85 Å [3 more As at 4.06 to 4.17 Å]. As1 and As2 have 3 Se at 2.30 to 2.44 Å and 1 K at 3.68 to 3.85 Å. Se1 and Se2 have 1 As at 2.30 to 2.31 Å and 4 K at 3.19 to 3.49 Å. Se3 has 2 As at 2.43 and 2.44 Å (96° apart) and 3 K (1 at 3.31, 1 at 3.36 and 1 at 3.56 Å). Se4 has 2 As at 2.41 and 2.43 Å (99° apart) and 3 K (1 at 3.43, 1 at 3.60 and 1 at 4.00 Å).", "Formation energy: −0.673 eV per atom, from bcc K (space group Im-3m), black As (space group Cmce; HSEsol puts this form 19 meV per atom lower than grey As) and trigonal Se (space group P3_121).", "Magnetism: no moments.", "r²SCAN had relaxed the crystal to 32.00 Å³ per atom.", "Band gap (HSEsol): 2.33 eV, indirect, from a point near k = (0, 0.32, 0) to a point near k = (0.03, 1, −0.25). The least direct gap is 2.41 eV, at a point near k = (0, 1, 0.17). On this structure r²SCAN's gap is 1.89 eV, and its least direct gap is 1.98 eV. Here k is in the reciprocal axes of the conventional cell."]}, "run_times": {"this_calculation": ["The learned potential PET-MAD, first guess at the structure, which DFT may not use (16 atoms): 12 s on 4 vCPUs (Intel Xeon).", "r²SCAN single point, 2 runs (16 atoms): 10 s (12 k-points) and 21 s (24 k-points, spin-polarised) on 4 vCPUs (AMD EPYC).", "r²SCAN single point, 2 runs (16 atoms, 75 k-points): 9 to 10 s each on 16 vCPUs (AMD EPYC).", "r²SCAN relaxation (16 atoms, 24 k-points, 7 steps): 27 s on 16 vCPUs (Intel Xeon).", "HSEsol relaxation (16 atoms, 12 k-points, 9 steps): 21 min on 16 vCPUs (Intel Xeon).", "r²SCAN single point with band energies, 2 runs (16 atoms, 24 k-points): 11 s (bands at 43 k-points) and 34 s (bands at 80 k-points) on 16 vCPUs.", "r²SCAN single point with band energies (16 atoms, 24 k-points, bands at 10 k-points): 20 s on 4 vCPUs (AMD EPYC).", "HSEsol single point with band energies (16 atoms, 30 k-points, bands at 4 k-points): 2.1 min on 32 vCPUs (AMD EPYC).", "Together these used 7.1 vCPU-hours."]}}